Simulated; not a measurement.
{"material": "amorphous Ge₂₅Sb₂₀Se₅₅", "nominal_atomic_percent": {"Ge": 25.0, "Sb": 20.0, "Se": 55.0}, "how_its_cells_were_made": "A learned potential (a NEP) cooled 6 melts of about 100 atoms (starting temperature 1200 K) at 0.7 K/ps, under 0.3 GPa, and another, PET-MAD, annealed them. VASP, in r²SCAN+rVV10 without spin, then relaxed each glass's atoms and volume at 0 K. The melts were cooled under a load, which was chosen to bring six trial glasses near their measured densities. So fast a quench leaves more disorder than a real glass has, and the composition may really crystallise or unmix.", "cells": 6, "density": {"method": "The volume that VASP's r²SCAN+rVV10 gave after the learned potential's quench.", "known_error": "It was about 4% under the measured density in 32 chalcogenide glasses and films.", "g_per_cm3": 4.86}, "thermal_conductivity": {"method": "Calculated by the harmonic theory of Allen and Feldman, in r²SCAN+rVV10 without spin, by our plane-wave PAW DFT code. That relaxed each cell's atoms again at its volume, to 0.003 eV/Å, and found its force constants by perturbation theory, at 300 eV and Γ. They were interpolated to 4×4×4 wavevectors, with the long-ranged forces of the Born charges. Those forces are left out in cells 1, 2 and 3, and the levels there are smeared by 0.05 eV. A mode's diffusivity sums its couplings to the others by the heat flux, and we gave that sum's delta function a Gaussian's standard deviation of 0.37 to 0.38 meV, which is four spacings of the lower half of the modes. The modes have Bose–Einstein statistics, and the structure is frozen at every temperature. Anharmonicity, the long free paths of sound waves, any electrons' heat and a film's interfaces are left out.", "known_error": "It usually reads low, and it failed its check on changes. For about 35 chalcogenide glasses and films at room temperature, it gave a median of about 0.75 of the measured value, and 0.6 to 1.15 for eight in ten. Most bulk selenides read about 0.7, as did Ge₂Sb₂Te₅, the best-measured film, while one laboratory's films and two Te-rich glasses mostly read high. It followed the changes among bulk Ge–Ga–Se glasses, but among like tellurides it did worse than assuming none. Other temperatures are unchecked, and many such glasses soften or crystallise below 600 K.", "numerical_tests": "In tests on about ten chalcogenide cells, another k-point moved the value at 300 K by up to 4%, and the recommended 500 eV by about 1% at most. Leaving out the Born charges' forces lowered it by 2 to 6%. VASP's force constants, with our own sum, gave 7% more in one cell. Twice the atoms moved GeSe₂'s by −1 ± 3%.", "at_300_k_w_per_m_k": 0.156, "its_standard_error_over_the_cells": 0.003, "by_cell_at_300_k_w_per_m_k": {"1": 0.168, "2": 0.159, "3": 0.151, "4": 0.158, "5": 0.153, "6": 0.148}, "thermal_diffusivity_at_300_k_mm2_per_s": 0.116, "by_temperature_w_per_m_k": {"100 K": 0.142, "150 K": 0.15, "200 K": 0.154, "250 K": 0.155, "300 K": 0.156, "400 K": 0.157, "500 K": 0.158, "600 K": 0.158}, "notes_on_the_results": {"cautions": ["Cell 1: Its response to a field was very uneven, or off by over 10% by the program's estimate, so it was run again without the field."]}}, "minimum_thermal_conductivity": {"method": "Cahill and Pohl's formula, for comparison, with the speeds of sound from Voigt's averages of VASP's r²SCAN+rVV10 elastic constants. For those a learned potential proposed how the ions follow a strain.", "known_error": "It reads high. For about 35 chalcogenides, the value at 300 K was a median 1.3 times the measured one, and 1.1 to 2.1 for eight in ten. Such cells' Young's moduli average about 14% under the measured ones, so the speeds are probably a little low.", "longitudinal_and_transverse_speeds_km_per_s": [2.4, 1.31], "at_300_k_w_per_m_k": 0.29, "at_high_temperature_w_per_m_k": 0.29}, "thermodynamics": {"method": "Our harmonic sums over the same r²SCAN+rVV10 modes of our DFT code, at constant volume.", "known_error": "They weren't checked against measurements. They leave out anharmonicity, expansion, the glass transition and the configurational entropy.", "heat_capacity_j_per_g_k": {"100 K": 0.21, "150 K": 0.246, "200 K": 0.263, "250 K": 0.272, "300 K": 0.277, "400 K": 0.283, "500 K": 0.285, "600 K": 0.287}, "vibrational_entropy_at_300_k_j_per_k_and_mole_of_atoms": 42.2, "zero_point_energy_mev_per_atom": 24.9}, "vibrations": {"method": "Our sums over the same harmonic r²SCAN+rVV10 modes and Allen–Feldman diffusivities of our DFT code, with the cells pooled. A participation ratio is 1 where all atoms share a mode's energy equally.", "known_error": "They weren't checked against measurements. In four cells of various glasses, VASP's wavenumbers agreed within about 5 cm⁻¹ (root mean square). So small a cell describes the lowest band poorly, and overstates a localised mode's participation ratio.", "columns": ["per cent of the modes", "their mean diffusivity in mm²/s", "per cent of the conductivity at 300 K", "their mean participation ratio at Γ", "per cent of the infrared intensity at Γ, by the Born charges of cells 4, 5 and 6"], "by_wavenumber_per_cm": {"0 to 20": [2.2, 0.514, 10.2, 0.4, 0.3], "20 to 40": [8.1, 0.305, 22.3, 0.48, 1.5], "40 to 60": [11.1, 0.216, 21.4, 0.47, 2.6], "60 to 80": [11.9, 0.158, 16.9, 0.46, 4.2], "80 to 100": [11.0, 0.117, 11.5, 0.43, 6.2], "100 to 120": [8.1, 0.079, 5.6, 0.35, 5.9], "120 to 140": [4.9, 0.053, 2.3, 0.23, 6.2], "140 to 160": [4.8, 0.034, 1.4, 0.14, 8.5], "160 to 180": [5.3, 0.035, 1.6, 0.16, 11.8], "180 to 200": [7.6, 0.044, 2.8, 0.2, 14.3], "200 to 220": [7.6, 0.033, 2.1, 0.17, 9.5], "220 to 240": [4.0, 0.016, 0.5, 0.08, 6.3], "240 to 260": [4.2, 0.018, 0.6, 0.09, 8.7], "260 to 280": [4.6, 0.013, 0.5, 0.08, 6.7], "280 to 300": [3.1, 0.01, 0.2, 0.06, 4.5], "300 to 320": [1.4, 0.008, 0.1, 0.05, 2.5], "320 to 340": [0.1, 0.001, 0.0, 0.02, 0.3]}}, "dielectric_response": {"method": "Perturbation theory in r²SCAN+rVV10 by our DFT code, on one shifted k-point, with the ions' part from the harmonic modes at Γ. One soft mode can dominate that part in a cell, so these are medians over cells 4, 5 and 6.", "known_error": "These weren't checked against measurements, and defect levels in a quenched cell's gap can inflate them. In 99 chalcogenide cells the electronic constant was a median 6% above that of a method in VASP, and the static one 9%. In cells 5 and 6, the program warned that the k-points may be too few for this response.", "electronic_dielectric_constant": 9.8, "static_dielectric_constant": 18.9, "mean_born_charges_e": {"Ge": 2.21, "Sb": 2.29, "Se": -1.8}}, "run_times": ["r²SCAN+rVV10 relaxation, perturbation theory with a field and Allen–Feldman sums in our DFT code, 4 runs (100 atoms): 839 to 1,197 s each on 16 vCPUs (AMD EPYC).", "r²SCAN+rVV10 relaxation, perturbation theory and Allen–Feldman sums in our DFT code, 3 runs (100 atoms): 868 to 1,059 s each on 16 vCPUs (AMD EPYC)."]}